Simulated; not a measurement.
{"formula": "NaEuGa4", "space_group": "P-6m2", "property": "Bader charges", "method": {"name": "r²SCAN, with Bader's analysis of the density", "program": "our DFT code", "known_error": "In our tests on over 100 crystals, our DFT code's and VASP's mean charges of an element differed by 0.01 e in the median, and by about 0.3 e at most, in perchlorates, where our DFT code's match a calculation with all the electrons."}, "notes": ["Sites are numbered by element in the order of the structure's list, and are given only where an element's atoms differ by 0.05 e or more.", "A Bader charge is not an oxidation state: in a salt it's usually smaller, and in an alloy it also counts how the atoms share the space.", "Our own script averages the atoms' charges, and gives any maximum of the density on a bond between two like atoms of a non-metal or metalloid to those atoms.", "Electrons between the atoms, as in an electride, count as an atom's unless the density has a maximum there.", "The remaining notes are on the crystal's structure and ground state.", "r²SCAN puts Eu's filled 4f levels too high, which narrows the gap of a compound of divalent Eu or closes it, and its volume can be 5% too small. It also binds trivalent Eu too weakly, by about 0.6 eV for each Eu atom beyond its usual error, in our test against measurement.", "r²SCAN can choose the wrong magnetic order in a metal."], "caution": "The crystal's structure or ground state is in some doubt; see the notes after the results.", "values": {"mean_charges_e": {"Na": 0.8, "Eu": 1.24, "Ga": -0.51}, "charges_of_unlike_sites_e": {"Ga1": -0.48, "Ga2": -0.54}, "mean_basin_volumes_Å3": {"Na": 8.5, "Eu": 20.1, "Ga": 24.0}}, "structure": {"cell": {"a": 4.451, "c": 7.26}, "sites": [["Na", "1a", 0, 0, 0], ["Eu", "1b", 0, 0, 0.5], ["Ga", "2h", "1/3", "2/3", 0.1998], ["Ga", "2i", "2/3", "1/3", 0.2725]], "relaxed_in": "r²SCAN", "starting_structure": "a calculated one from the Alexandria database"}, "ground_state": {"method": "r²SCAN", "program": "our DFT code", "energy_above_hull_meV_per_atom": 12, "magnetic_order": "antiferromagnetic"}, "notes_on_the_results": {"notes": ["The remaining notes are on the crystal's structure and ground state.", "The crystal lies 12 meV per atom above another structure of this formula, one built by analogy with a form of NaCaGa₄, in space group Imm2."]}, "run_times": {"this_property": ["Our DFT code, r²SCAN single point with Bader charges (12 atoms, 504 k-points, spin-polarised): 29 s on 16 vCPUs (AMD EPYC)."]}}